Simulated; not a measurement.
{"formula": "Hg4SeS3", "space_group": "Pmn2_1", "property": "electronic permittivity and Born charges", "method": {"name": "HSE06 perturbation theory, with the ions held, on the structure from r²SCAN+rVV10", "program": "dft", "known_error": "In our tests of HSE06 on 19 crystals without moments, the electronic permittivity was typically 2% from the measured one, and at worst 35% too low."}, "notes": ["HSE06, or a U, can also open a gap in a crystal that is really a metal, and an insulator's response then doesn't apply to it.", "The structure's stability wasn't tested in HSE06.", "The remaining notes are on the crystal's structure and ground state.", "The ground state's two gaps alone don't show whether spin–orbit coupling has inverted the bands."], "caution": "Some of these results are doubtful; see the notes after them.", "structure": {"cell": {"a": 8.417, "b": 7.297, "c": 6.884}, "sites": [["Hg", "2a", 0, 0.1611, 0], ["Hg", "2a", 0, 0.8212, 0.4847], ["Hg", "4b", 0.2442, 0.6625, 0.9818], ["Se", "2a", 0, 0.1648, 0.6124], ["S", "2a", 0, 0.8288, 0.1124], ["S", "4b", 0.2486, 0.3342, 0.1105]], "relaxed_in": "r²SCAN+rVV10", "starting_structure": "a calculated one from the Alexandria database"}, "values": {"electronic_permittivity": null, "refractive_index": null, "principal_refractive_indices": null, "birefringence": null, "reflectance_below_the_gap": null, "electronic_polarisability_Å3_per_formula_unit": null, "electronic_permittivity_tensor": null, "born_charges_e": null}, "ground_state": {"method": "r²SCAN+rVV10", "program": "dft", "energy_above_hull_meV_per_atom": 42, "magnetic_order": "none"}, "notes_on_the_results": {"notes": ["The numbers that follow are only as calculated, and are too unsure to count as results. The response to a field didn't converge with the k-points of our usual mesh, and no finer one was run.", "Electronic permittivity ε∞, with the ions held: 9.25 along a, 9.59 along b and 8.92 along c, with a mean of 9.26. Well below the gap and above the vibrations, the mean gives a refractive index of 3.042, and the birefringence is 0.110.", "Born charges in e, as means over directions: Hg1 +3.02, Hg2 +3.02, Hg3 +3.04, Se −2.73, S1 −3.13, S2 −3.13.", "The crystal has no gap in r²SCAN+rVV10, and a separate run found one of 0.30 eV in HSE06. Band gap in HSE06, with spin–orbit coupling: 0.28 eV, against 0.30 eV without it.", "Where the gap without exact exchange is narrow or closed, as it is here, HSE06's electronic permittivity can be far off.", "The remaining notes are on the crystal's structure and ground state.", "The ground state's bands, in r²SCAN+rVV10, touch or overlap only slightly, and that functional can close a real gap."]}, "run_times": {"this_property": ["HSE06 single point (16 atoms, 24 k-points): 61 s on 16 vCPUs (AMD EPYC).", "HSE06 DFPT permittivity and Born charges with their ground state (16 atoms, 24 k-points): 29 min on 32 vCPUs (AMD EPYC).", "Together these used 16 vCPU-hours."]}}